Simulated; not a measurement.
{"formula": "In2Se5", "space_group": "C2/m", "property": "relaxed structure and formation energy", "method": {"name": "r²SCAN+rVV10", "program": "dft", "known_error": "On layered crystals in our tests, it missed measured formation enthalpies by 0.08 eV per atom and volumes by 1.9% on average. Its competing phases and elements may have used any of our builds. Put on one zero, their energies agreed within 0.13 meV per atom in nine of ten, but about one magnetic run in fifty ended in another state."}, "notes": ["The hull is built from a list of measured and predicted phases of these elements, in the same method. Most of those were relaxed by a learned potential and then loosely by DFT, which in a few left the potential's cell as it was.", "A label such as Se1 counts that element's sites, in the structure's order.", "The formation energy is relative to fcc In and trigonal Se."], "caution": "Some of these results are doubtful; see the notes after them.", "structure": {"cell": {"a": 12.684, "b": 3.935, "c": 9.192, "beta": 123.75}, "sites": [["In", "4i", 0.3883, 0, 0.6129], ["Se", "2a", 0, 0, 0], ["Se", "4i", 0.1761, 0, 0.6113], ["Se", "4i", 0.4022, 0, 0.0926]], "relaxed_in": "r²SCAN+rVV10", "before_relaxation": {"source": "a calculated one from the Open Quantum Materials Database", "space_group": "C2/m", "cell": {"a": 13.627, "b": 3.982, "c": 9.76, "beta": 124.72}, "sites": [["In", "4i", 0.3804, 0, 0.6106], ["Se", "2a", 0, 0, 0], ["Se", "4i", 0.1781, 0, 0.6027], ["Se", "4i", 0.4211, 0, 0.1027]]}}, "values": {"formation_energy_eV_per_atom": -0.426, "energy_above_hull_meV_per_atom": 55, "cohesive_energy_eV_per_atom": 3.11, "band_gap_eV": 1.06, "gap_is_direct": false, "least_direct_gap_eV": 1.3, "density_g_per_cm3": 5.44, "volume_Å3_per_atom": 27.24, "magnetic_order": "none", "dimensions_of_bonding": 2, "is_polar": false, "nearest_neighbours_Å": {"In–Se": 2.53, "Se–Se": 2.7}, "neighbours": {"In": "4 Se (1 at 2.53, 2 at 2.63 and 1 at 2.68 Å) [InSe₄ tetrahedron, angles 97 to 122°]", "Se1": "4 Se at 2.70 Å", "Se2": "3 In (2 at 2.63 and 1 at 2.68 Å)", "Se3": "1 In at 2.53 Å and 2 Se at 2.70 Å"}, "shortest_distances_of_other_pairs_Å": {"In–In": 3.52}, "lowest_mixture_of_other_formulas": [{"formula": "In2Se3", "space_group": "I4_1/amd", "share_of_atoms": 0.714, "formation_energy_eV_per_atom": -0.674, "structure_is_by_analogy": true}, {"formula": "Se", "share_of_atoms": 0.286}], "energy_above_that_mixture_meV_per_atom": 55}, "notes_on_the_results": {"notes": ["A learned potential took the relaxation's first steps, and DFT finished it. Its relaxation looked for no distortion of lower symmetry, except any that an order of spins or orbitals brings. A separate calculation of its harmonic phonons, in the same method, gave an imaginary mode. That may mean that the crystal would distort at 0 K. These values are for the structure as given.", "Through its 4 Se, In shares edges with 2 In, and corners with 2 In (In–Se–In 97°).", "The strongest bonds, judged by their lengths, form layers, and the shortest contact between those is Se–Se at 3.74 Å.", "Another structure of this formula, one built by analogy with a form of In₂Te₅, in space group Cc, lies 36 meV per atom below the crystal. That structure has a formation energy of −0.463 eV per atom and 27.7 Å³ per atom, and is listed with 14 atoms in its primitive cell. On its own mesh of k-points, that structure's gap is 1.4 eV in r²SCAN+rVV10.", "No moments survive from a start with parallel spins.", "The band gap is indirect, from a point near k = (0.2, 0, 0.4) to a point near k = (0.48, 0, −0.31). The least direct gap lies at a point near k = (0.48, 0, −0.34). Here k is in the reciprocal axes of the conventional cell.", "At its size, the gap in r²SCAN+rVV10 is typically 20 to 40% too narrow, by our tests, and can be under half the real one."]}, "run_times": {"relaxation_and_ground_state": ["The learned potential PET-MAD, first guess at the structure, which DFT may not use (7 atoms): 9 s on 4 vCPUs (Intel Xeon).", "r²SCAN+rVV10 single point (7 atoms, 48 k-points, spin-polarised): 8 s on 4 vCPUs (AMD EPYC).", "r²SCAN+rVV10 relaxation, 2 runs (7 atoms): 21 s (200 k-points, 5 steps) and 23 s (48 k-points, 8 steps) on 4 vCPUs (Intel Xeon).", "r²SCAN+rVV10 single point with band energies, 3 runs (7 atoms, 60 k-points): from 6 s (bands at 35 k-points) to 14 s (bands at 49 k-points) on 4 vCPUs, summing to 30 s.", "Together these used 6.1 vCPU-minutes."]}}